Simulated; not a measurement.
{"formula": "Sr2RhAs", "space_group": "Amm2", "property": "Bader charges", "method": {"name": "r²SCAN+rVV10, with Bader's analysis of the density", "program": "our DFT code", "known_error": "In our tests on over 100 crystals, our DFT code's and VASP's mean charges of an element differed by 0.01 e in the median, and by about 0.3 e at most, in perchlorates, where our DFT code's match a calculation with all the electrons."}, "notes": ["A Bader charge is not an oxidation state: in a salt it's usually smaller, and in an alloy it also counts how the atoms share the space.", "Our own script averages the atoms' charges, and gives any maximum of the density on a bond between two like atoms of a non-metal or metalloid to those atoms.", "Electrons between the atoms, as in an electride, count as an atom's unless the density has a maximum there."], "structure": {"cell": {"a": 4.561, "b": 4.62, "c": 10.203}, "sites": [["Sr", "2a", 0, 0, 0], ["Sr", "2b", 0.5, 0, 0.2903], ["Rh", "2a", 0, 0, 0.691], ["As", "2b", 0.5, 0, 0.5976]], "relaxed_in": "r²SCAN+rVV10", "starting_structure": "a calculated one from the Alexandria database"}, "values": {"mean_charges_e": {"Sr": 1.3, "Rh": -1.27, "As": -1.33}, "mean_basin_volumes_Å3": {"Sr": 21.1, "Rh": 32.7, "As": 32.6}}, "ground_state": {"method": "r²SCAN+rVV10", "program": "our DFT code", "energy_above_hull_meV_per_atom": 132, "magnetic_order": "none"}, "run_times": {"this_property": ["Our DFT code, r²SCAN+rVV10 single point with Bader charges (4 atoms, 2,000 k-points): 15 s on 16 vCPUs (AMD EPYC)."]}}